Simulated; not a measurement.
{"formula": "Sc12Cu6Ga", "space_group": "Im-3", "property": "plasma frequency and Fermi velocity", "method": {"name": "r²SCAN", "program": "The DFT code and BoltzTraP2 26.3.1", "known_error": "In our tests on 28 metals, its plasma frequencies missed the measured ones by 13% in the median and were mostly too high, most of all in the magnets Fe and FeSn, at 1.7 and 2.6 times the measured."}, "notes": ["BoltzTraP2 interpolated the bands from 211 irreducible k-points. The sums over the Fermi surface are at 300 K, without spin–orbit coupling. The plasma frequency is Drude's, unscreened. All electrons are taken to have one mean free path λ, which isn't calculated. Correlations that make electrons heavier are left out."], "values": {"plasma_frequency_eV": 1.72, "rms_fermi_velocity_1e5_m_per_s": 2.12, "resistivity_times_mean_free_path_1e-16_ohm_m2": 40.9}, "structure": {"cell": {"a": 9.083}, "sites": [["Sc", "24g", 0, 0.1885, 0.2908], ["Cu", "12e", 0.1304, 0, 0.5], ["Ga", "2a", 0, 0, 0]], "relaxed_in": "r²SCAN", "starting_structure": "a calculated one from the Alexandria database"}, "ground_state": {"method": "r²SCAN", "program": "dft", "energy_above_hull_meV_per_atom": 45, "magnetic_order": "none"}, "notes_on_the_results": {"notes": ["On their own k-mesh, these sums have 0.50 states per eV and atom at the Fermi level."]}, "run_times": {"this_property": ["r²SCAN single point with band energies, 7 runs (19 atoms, 5×5×5 k-mesh): from 10 s (bands at 37 k-points) to 47 s (bands at 320 k-points) on 16 vCPUs (Intel Xeon), summing to 3.6 min.", "BoltzTraP2, band interpolation and Boltzmann transport, 4 runs (19 atoms): from 5 s (13 bands, 18 irreducible k-points) to 7 s (14 bands, 37 irreducible k-points) on 4 vCPUs (Intel Xeon), summing to 22 s.", "Together these used 60 vCPU-minutes."]}}